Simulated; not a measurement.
{"formula": "MoTe2", "space_group": "P2_1/m", "property": "lattice thermal conductivity", "of": {"temperature_K": 300}, "method": {"name": "the phonons' Boltzmann equation with three-phonon, four-phonon and isotope scattering but none by electrons, and wave-like tunnelling between branches, on forces from r²SCAN+rVV10", "program": "The DFT code, phono3py 4.13 and FourPhonon 1.3, with our own scripts for the force constants", "known_error": "In our test on six metals, against the lattice's part in published calculations that have the electrons' scattering, three came within 15% and three were about 2 to 4 times too high, and four carbides and nitrides that we checked for their high values were 4 to 9 times too high."}, "notes": ["The conductivity is a mean over directions, for the perfect lattice as it is at 0 K, whether or not that survives to this temperature.", "The force constants were fitted to the forces in 118 randomly displaced supercells, without the long-range forces of Born charges, which need a gap.", "Across weak bonds the value is the least sure: in three layered crystals, other random supercells moved it by 11 to 24%, and the ratio of the best direction to the worst by up to 37%.", "The strongest bonds set the cubic forces' share, which says little of a loosely held atom.", "The carriers' medians are weighted by the heat that each mode carries, and that of the free path needn't be the product of the other two. These medians follow whichever modes still carry the heat, so more scattering can raise them.", "The carriers' speed along a direction is only its part that way, and the figures that name no direction are of the mean.", "Branches are counted from the lowest at each wavevector.", "The phonons' mesh has 765 wavevectors, and a listed mode's share of the heat is that of all its equivalent wavevectors together. The modes nearest Γ also stand for the longer waves that the mesh misses, so their shares, and those of the lowest frequencies, depend on the mesh.", "Tunnelling between branches is in the conductivity, and is left out of the shares of the heat and of the medians. Tunnelling isn't calculated again for any figure in grains, with one isotope or without four-phonon scattering.", "The grains' walls are taken to scatter every phonon.", "The heat capacity and the diffusivity too are the vibrations' alone.", "The supercells' electrons are smeared by 0.2 eV, which weakens any anomaly that comes from the Fermi surface.", "Wavevectors q are in the reciprocal axes of the conventional cell.", "The values leave out spin–orbit coupling."], "caution": "Some of these results are doubtful; see the notes after them.", "values": {"conductivity_W_per_m_K": 7.7, "conductivity_by_axis_W_per_m_K": {"a": 13, "b": 9.5, "c": 0.9}, "principal_conductivities_W_per_m_K": [0.87, 9.5, 13], "isotopically_pure_conductivity_W_per_m_K": 7.8, "conductivity_in_100_nm_grains_W_per_m_K": 4.5, "lattice_thermal_diffusivity_mm2_per_s": 5.1, "isochoric_heat_capacity_MJ_per_m3_K": 1.51, "heat_carriers": {"median_free_path_nm": 58, "median_speed_km_per_s": 2.2, "median_lifetime_ps": 23, "percent_of_heat_capacity_that_carries_half_the_heat": 2.4}, "heat_carriers_along_the_best_direction": {"median_speed_km_per_s": 2.2, "median_lifetime_ps": 25, "percent_of_heat_capacity_that_carries_half_the_heat": 1.2}, "heat_carriers_along_the_worst_direction": {"median_speed_km_per_s": 1.3, "median_lifetime_ps": 67, "percent_of_heat_capacity_that_carries_half_the_heat": 0.07}, "frequency_below_which_heat_is_carried_cm-1": {"50%": 44, "90%": 88}, "percent_of_heat_by_frequency_cm-1": {"0 to 20": 11, "20 to 40": 35, "40 to 60": 25, "60 to 80": 15, "80 to 100": 7, "100 to 120": 3, "over 120": 4}, "percent_of_heat_by_branch": {"1": 15, "2": 16, "3": 14, "4": 13, "5": 16, "6": 11, "7 to 36": 16}, "modes_that_carry_the_most_heat": [{"branch": 3, "at": "q = (1/9, 0, 0)", "equivalent_wavevectors": 2, "frequency_cm-1": 26, "speed_km_per_s": 4.3, "lifetime_ps": 110, "percent_of_heat": 2.2}, {"branch": 5, "at": "q = (1/9, 1/17, 0)", "equivalent_wavevectors": 4, "frequency_cm-1": 34, "speed_km_per_s": 4.1, "lifetime_ps": 57, "percent_of_heat": 1.6}, {"branch": 4, "at": "q = (1/9, 0, 1/5)", "equivalent_wavevectors": 2, "frequency_cm-1": 26, "speed_km_per_s": 4.3, "lifetime_ps": 100, "percent_of_heat": 1.5}, {"branch": 3, "at": "q = (1/9, 0, −1/5)", "equivalent_wavevectors": 2, "frequency_cm-1": 26, "speed_km_per_s": 4.2, "lifetime_ps": 97, "percent_of_heat": 1.4}, {"branch": 2, "at": "q = (0, 1/17, 1/5)", "equivalent_wavevectors": 4, "frequency_cm-1": 15, "speed_km_per_s": 2.6, "lifetime_ps": 110, "percent_of_heat": 1.2}, {"branch": 5, "at": "q = (1/9, 1/17, −1/5)", "equivalent_wavevectors": 4, "frequency_cm-1": 35, "speed_km_per_s": 4.0, "lifetime_ps": 52, "percent_of_heat": 1.2}, {"branch": 5, "at": "q = (1/9, 1/17, 1/5)", "equivalent_wavevectors": 4, "frequency_cm-1": 35, "speed_km_per_s": 4.0, "lifetime_ps": 53, "percent_of_heat": 1.2}, {"branch": 2, "at": "q = (1/9, 0, 0)", "equivalent_wavevectors": 2, "frequency_cm-1": 15, "speed_km_per_s": 2.6, "lifetime_ps": 150, "percent_of_heat": 1.0}], "heat_capacity_weighted_anharmonic_linewidth_percent_of_frequency": 0.99, "cubic_forces_at_classical_thermal_displacements_percent_of_harmonic": 15, "four_phonon_percent_of_heat_carrying_phonons_scattering": 3, "tunnelling_percent_of_conductivity": 1}, "measured": ["Measured on MoTe2 (P63/mmc): thermal conductivity 19 W/(m K) (single crystal, in the basal plane, 300 K, beam-offset TDTR).", "Measured on MoTe2 (P63/mmc): thermal conductivity 2.5 W/(m K) (single crystal, along c, 300 K, TDTR)."], "structure": {"cell": {"a": 6.321, "b": 3.493, "c": 14.178, "beta": 92.65}, "sites": [["Mo", "2e", 0.1791, 0.25, 0.4929], ["Mo", "2e", 0.6807, 0.25, 0.0074], ["Te", "2e", 0.0838, 0.25, 0.1022], ["Te", "2e", 0.4078, 0.25, 0.8549], ["Te", "2e", 0.5614, 0.25, 0.3976], ["Te", "2e", 0.9356, 0.25, 0.645]], "relaxed_in": "r²SCAN+rVV10", "starting_structure": "a calculated one from the Materials Project"}, "ground_state": {"method": "r²SCAN+rVV10", "program": "dft", "energy_above_hull_meV_per_atom": 15, "magnetic_order": "none"}, "notes_on_the_results": {"notes": ["The direction of the lowest principal value lies along the normal to a and b.", "In r²SCAN+rVV10 the crystal has no gap, or one of under 0.1 eV. Heat that electrons carry, which is most of a good metal's, is left out, and so is their scattering of phonons. In our test, InAs, InSb and black phosphorus, whose calculated gaps are under 0.1 eV, came within 13% of their measured conductivities. Cu, TiC and θ-TaN came within 15% of the lattice's part in published calculations that have that scattering, but W was 4 times as high. Al was about 2 to 3.5 times as high as published even without it. TiN, HfN, TaC and NbC, which were checked for their high values, were 4 to 9 times as high as published lattice parts.", "The conductivity would be 3% higher without four-phonon scattering, and 9% lower in the relaxation-time approximation.", "Our own correction for the longest sound waves, which phono3py's mesh samples poorly, gives 7% of the conductivity.", "In its harmonic spectrum, by frozen waves, a mode at Γ or on the zone's boundary is too soft, beside the calculation's noise, to be sure of its frequency or that it's real.", "The remaining notes are on the crystal's structure and ground state.", "The crystal lies 15 meV per atom above another structure of this formula, a measured one (COD 9009147) in space group P6_3/mmc."]}, "run_times": {"this_property": ["Drawing of randomly displaced supercells: 2 s on 4 vCPUs (Intel Xeon).", "r²SCAN+rVV10 single point, 122 runs: from 18 s (36 atoms, 28 k-points) to 1.7 min (60 atoms, 28 k-points) on 16 vCPUs (AMD EPYC), summing to 76 min.", "phono3py and FourPhonon, phonon Boltzmann transport with three-phonon scattering and randomly sampled four-phonon processes, after a fit of force constants to given forces (12 atoms, 765 three-phonon q-points): 5.4 min on 16 vCPUs (AMD EPYC).", "Together these used 22 vCPU-hours."]}}